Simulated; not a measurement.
{"formula": "Cs2RuO4", "space_group": "Pnma", "property": "phonon spectrum", "method": {"name": "harmonic phonons by finite displacements in r²SCAN", "program": "The DFT code for the forces and phonopy 4.13 for the interpolation, with our own scripts for the force constants and sums", "known_error": "In our tests of r²SCAN on magnetic insulators, mostly with a U, the highest optical frequency at Γ, without any longitudinal shift, was typically 1% from the measured one and at worst 35% (17 crystals), and the entropy, which lacks the spins' part, up to 22% too low (4)."}, "notes": ["The force constants are from frozen waves at 8 distinct wavevectors, on a superlattice that is at least 12 Å across.", "Its magnetic state has less symmetry than its space group, as has any distortion that comes with it, which can split modes, and where it makes two kinds of one named point, the softer is listed.", "The LO–TO splitting is from Born charges and ε∞ found by perturbation theory with PBEsol+U, on the crystal as relaxed in PBEsol+U, with a U of 3.5 eV on Ru, so the longitudinal modes and the highest frequency are less sure than the rest.", "The optical frequencies at Γ are without the shift of the longitudinal modes.", "The sums over the modes are given whether or not the crystal survives to each temperature, and leave out anharmonicity, thermal expansion and the spins' part.", "An instability between the calculated wavevectors could be missed, as could a weak one to a uniform strain.", "The Debye temperature is that of a Debye spectrum with the same mean frequency, and can lie far from the usual one, which rests on the sound waves.", "The dispersion's lines are in the reciprocal axes of the conventional cell, and run from Γ up to the wave that doubles the primitive cell. A point with * is interpolated, which is least sure for the lowest branches, and can make a real mode imaginary. At ζ = 0 the longitudinal modes have their shift for that direction. The moments make some equivalent directions unlike. Each line is only one of those, and its indices don't say which.", "Wavevectors q are in the reciprocal axes of the conventional cell.", "The remaining notes are on the crystal's structure and ground state.", "r²SCAN can choose the wrong magnetic order, or give one to a crystal that really has none."], "caution": "The crystal's structure or ground state is in some doubt; see the notes after the results.", "values": {"has_imaginary_modes": false, "highest_frequency_cm-1": 847, "optical_frequencies_at_gamma_cm-1": [28, 28, 35, 35, 38, 40, 46, 46, 46, 48, 51, 51, 53, 54, 55, 57, 61, 62, 63, 64, 68, 69, 74, 75, 78, 79, 82, 83, 85, 85, 86, 86, 88, 91, 91, 91, 92, 94, 97, 101, 103, 103, 104, 105, 108, 213, 213, 215, 223, 224, 225, 233, 234, 240, 246, 249, 253, 254, 256, 257, 257, 262, 262, 268, 273, 760, 765, 767, 769, 769, 769, 770, 781, 787, 792, 801, 804, 844, 844, 846, 846], "highest_longitudinal_frequency_at_gamma_cm-1": 847, "frequencies_at_zone_boundary_cm-1": {"q = (0, 0, 1/2)": [17, 17, 21, 21, 36, 36, 38, 38, 41, 41, 45, 45, 49, 49, 53, 53, 53, 53, 58, 58, 60, 60, 65, 65, 73, 73, 74, 74, 83, 83, 86, 86, 88, 88, 88, 88, 90, 90, 94, 94, 98, 98, 103, 103, 105, 105, 112, 112, 213, 213, 224, 224, 229, 229, 235, 235, 244, 244, 251, 251, 253, 253, 259, 259, 262, 262, 271, 271, 763, 763, 769, 769, 770, 770, 785, 785, 795, 795, 806, 806, 844, 844, 846, 846], "q = (1/2, 0, 0)": [26, 26, 28, 28, 37, 37, 42, 42, 45, 45, 49, 49, 54, 54, 55, 55, 56, 56, 57, 57, 64, 64, 65, 65, 75, 75, 76, 76, 78, 78, 82, 82, 83, 83, 88, 88, 91, 91, 93, 93, 94, 94, 103, 103, 107, 107, 112, 112, 216, 216, 220, 220, 220, 220, 227, 227, 251, 251, 255, 255, 256, 256, 260, 260, 263, 263, 268, 268, 762, 762, 769, 769, 770, 770, 778, 778, 799, 799, 814, 814, 844, 844, 847, 847], "q = (0, 1/2, 0)": [27, 27, 32, 32, 40, 40, 40, 40, 45, 45, 48, 48, 50, 50, 50, 51, 55, 55, 59, 59, 59, 59, 64, 64, 75, 75, 78, 78, 81, 81, 82, 82, 86, 86, 88, 88, 95, 95, 96, 96, 103, 103, 104, 104, 106, 107, 108, 109, 214, 214, 225, 225, 232, 233, 236, 236, 244, 244, 246, 246, 255, 255, 260, 260, 268, 268, 273, 273, 762, 762, 763, 763, 779, 779, 782, 782, 790, 790, 813, 813, 843, 843, 844, 844], "q = (1/2, 0, 1/2)": [29, 29, 33, 33, 34, 34, 34, 34, 47, 47, 51, 51, 52, 52, 52, 52, 59, 59, 60, 60, 67, 67, 68, 68, 70, 70, 73, 73, 80, 80, 83, 83, 86, 86, 89, 89, 92, 92, 93, 93, 93, 93, 103, 103, 105, 105, 110, 110, 216, 216, 220, 220, 223, 223, 225, 225, 252, 252, 254, 254, 255, 255, 260, 260, 264, 264, 267, 267, 766, 766, 769, 769, 770, 770, 775, 775, 802, 802, 810, 810, 845, 845, 846, 846], "q = (0, 1/2, 1/2)": [29, 29, 34, 34, 38, 38, 41, 41, 42, 42, 46, 46, 52, 52, 52, 52, 54, 54, 56, 56, 61, 61, 64, 64, 71, 71, 79, 79, 81, 81, 85, 85, 88, 88, 89, 89, 94, 94, 95, 95, 104, 104, 105, 105, 106, 106, 109, 109, 213, 213, 225, 225, 234, 234, 234, 234, 245, 245, 245, 245, 255, 255, 260, 260, 268, 268, 273, 273, 761, 761, 763, 763, 779, 779, 785, 785, 788, 788, 813, 813, 843, 843, 844, 844], "q = (1/2, 1/2, 0)": [40, 40, 40, 40, 42, 42, 42, 42, 48, 48, 48, 48, 52, 52, 52, 52, 58, 58, 58, 58, 67, 67, 67, 67, 76, 76, 77, 77, 78, 78, 78, 78, 85, 85, 85, 85, 96, 96, 96, 96, 103, 103, 103, 103, 107, 107, 107, 107, 218, 218, 218, 218, 228, 228, 228, 228, 253, 253, 253, 253, 256, 256, 256, 256, 268, 268, 268, 268, 762, 762, 762, 762, 785, 785, 785, 785, 800, 800, 800, 800, 844, 844, 844, 844], "q = (1/2, 1/2, 1/2)": [40, 40, 40, 40, 42, 42, 42, 42, 48, 48, 48, 48, 52, 52, 52, 52, 56, 56, 56, 56, 66, 66, 66, 66, 76, 76, 76, 76, 81, 81, 81, 81, 86, 86, 86, 86, 95, 95, 95, 95, 103, 103, 103, 103, 106, 106, 106, 106, 219, 219, 219, 219, 227, 227, 227, 227, 253, 253, 253, 253, 255, 255, 255, 255, 268, 268, 268, 268, 762, 762, 762, 762, 783, 783, 783, 783, 801, 801, 801, 801, 844, 844, 844, 844]}, "dispersion_cm-1": {"(ζ, 0, 0)": {"ζ = 0": [0, 0, 0, 28, 28, 35, 35, 38, 40, 46, 46, 46, 48, 51, 51, 53, 54, 55, 57, 61, 63, 63, 64, 68, 69, 74, 75, 78, 79, 82, 83, 85, 85, 86, 87, 88, 91, 91, 91, 94, 97, 101, 101, 103, 103, 104, 108, 123, 213, 213, 215, 223, 224, 225, 234, 238, 240, 249, 253, 254, 254, 257, 257, 262, 262, 268, 270, 273, 760, 765, 767, 769, 769, 769, 770, 787, 792, 801, 804, 820, 844, 844, 846, 847], "ζ = 1/4*": [14, 15, 30, 30, 32, 36, 38, 40, 43, 44, 44, 47, 50, 52, 54, 54, 54, 55, 57, 61, 63, 64, 66, 67, 72, 73, 75, 76, 78, 79, 83, 83, 84, 84, 86, 89, 92, 92, 92, 94, 96, 97, 102, 104, 104, 106, 110, 118, 214, 214, 216, 222, 222, 223, 228, 233, 247, 252, 254, 254, 255, 258, 258, 261, 261, 265, 269, 271, 761, 764, 769, 769, 769, 770, 770, 785, 795, 802, 805, 819, 844, 845, 845, 847], "ζ = 1/2": [26, 26, 28, 28, 37, 37, 42, 42, 45, 45, 49, 49, 54, 54, 55, 55, 56, 56, 57, 57, 64, 64, 65, 65, 75, 75, 76, 76, 78, 78, 82, 82, 83, 83, 88, 88, 91, 91, 93, 93, 94, 94, 103, 103, 107, 107, 112, 112, 216, 216, 220, 220, 220, 220, 227, 227, 251, 251, 255, 255, 256, 256, 260, 260, 263, 263, 268, 268, 762, 762, 769, 769, 770, 770, 778, 778, 799, 799, 814, 814, 844, 844, 847, 847]}, "(0, ζ, 0)": {"ζ = 0": [0, 0, 0, 28, 28, 35, 35, 38, 40, 45, 46, 46, 48, 51, 51, 53, 55, 57, 58, 61, 62, 64, 68, 69, 72, 74, 75, 78, 79, 82, 83, 85, 86, 87, 87, 88, 91, 91, 91, 92, 97, 101, 103, 103, 104, 105, 108, 117, 213, 215, 223, 224, 225, 233, 234, 236, 240, 246, 249, 253, 254, 256, 257, 257, 262, 262, 268, 273, 760, 765, 767, 769, 769, 770, 781, 787, 792, 801, 804, 809, 844, 844, 846, 846], "ζ = 1/4*": [17, 19, 27, 34, 34, 37, 38, 38, 43, 46, 48, 49, 49, 50, 51, 52, 53, 53, 56, 59, 62, 65, 69, 71, 73, 74, 75, 76, 79, 80, 81, 85, 86, 88, 88, 89, 91, 93, 93, 95, 101, 102, 102, 104, 105, 107, 109, 112, 213, 215, 224, 225, 228, 232, 235, 238, 242, 244, 248, 251, 251, 256, 256, 262, 263, 266, 270, 273, 760, 763, 764, 767, 774, 775, 782, 785, 791, 796, 807, 812, 843, 844, 845, 845], "ζ = 1/2": [27, 27, 32, 32, 40, 40, 40, 40, 45, 45, 48, 48, 50, 50, 50, 51, 55, 55, 59, 59, 59, 59, 64, 64, 75, 75, 78, 78, 81, 81, 82, 82, 86, 86, 88, 88, 95, 95, 96, 96, 103, 103, 104, 104, 106, 107, 108, 109, 214, 214, 225, 225, 232, 233, 236, 236, 244, 244, 246, 246, 255, 255, 260, 260, 268, 268, 273, 273, 762, 762, 763, 763, 779, 779, 782, 782, 790, 790, 813, 813, 843, 843, 844, 844]}, "(0, 0, ζ)": {"ζ = 0": [0, 0, 0, 28, 28, 35, 35, 38, 40, 45, 46, 46, 48, 51, 51, 53, 54, 55, 59, 61, 62, 63, 64, 68, 69, 74, 75, 78, 81, 83, 85, 85, 85, 87, 88, 91, 91, 91, 92, 94, 97, 97, 101, 103, 104, 105, 108, 119, 213, 213, 223, 224, 225, 233, 234, 235, 242, 246, 249, 253, 254, 256, 257, 257, 262, 262, 268, 274, 760, 767, 769, 769, 769, 770, 781, 787, 790, 801, 802, 804, 844, 844, 846, 846], "ζ = 1/4*": [8, 12, 20, 24, 27, 36, 39, 39, 40, 44, 44, 47, 50, 51, 51, 52, 54, 55, 58, 59, 60, 62, 63, 68, 70, 73, 75, 76, 82, 83, 84, 86, 86, 86, 89, 90, 90, 90, 94, 95, 96, 97, 102, 104, 104, 106, 108, 117, 213, 213, 223, 224, 226, 232, 235, 235, 243, 245, 250, 253, 253, 254, 258, 259, 262, 262, 269, 273, 761, 765, 769, 769, 770, 770, 782, 786, 792, 799, 804, 806, 844, 844, 846, 846], "ζ = 1/2": [17, 17, 21, 21, 36, 36, 38, 38, 41, 41, 45, 45, 49, 49, 53, 53, 53, 53, 58, 58, 60, 60, 65, 65, 73, 73, 74, 74, 83, 83, 86, 86, 88, 88, 88, 88, 90, 90, 94, 94, 98, 98, 103, 103, 105, 105, 112, 112, 213, 213, 224, 224, 229, 229, 235, 235, 244, 244, 251, 251, 253, 253, 259, 259, 262, 262, 271, 271, 763, 763, 769, 769, 770, 770, 785, 785, 795, 795, 806, 806, 844, 844, 846, 846]}}, "density_of_states": {"bin_width_cm-1": 50, "percent_of_modes": [15, 34, 8, 0, 12, 12, 0, 0, 0, 0, 0, 0, 0, 0, 0, 12, 7]}, "mean_frequency_cm-1": 250, "mean_frequency_by_element_cm-1": {"Cs": 59, "Ru": 220, "O": 353}, "debye_temperature_of_the_mean_frequency_K": 479, "widest_gap_cm-1": 486, "branch_groups": [{"branches": 48, "range_cm-1": [0, 123], "kinetic_energy_percent": {"Cs": 50, "O": 35, "Ru": 16}}, {"branches": 20, "range_cm-1": [212, 274], "kinetic_energy_percent": {"O": 87, "Ru": 13}}, {"branches": 12, "range_cm-1": [760, 820], "kinetic_energy_percent": {"O": 84, "Ru": 16}}, {"branches": 4, "range_cm-1": [843, 847], "kinetic_energy_percent": {"O": 100}}], "zero_point_energy_meV_per_atom": 46.5, "vibrational_free_energy_meV_per_atom": {"50 K": 45, "100 K": 38, "200 K": 14, "298 K": -19, "600 K": -161, "1000 K": -406}, "vibrational_entropy_J_per_K_mol_atoms": {"50 K": 7.8, "100 K": 16.8, "200 K": 28.8, "298 K": 36.8, "600 K": 52.4, "1000 K": 64.7}, "isochoric_heat_capacity_J_per_K_mol_atoms": {"50 K": 10.5, "100 K": 15.4, "200 K": 19.1, "298 K": 21.0, "600 K": 23.5, "1000 K": 24.4}, "isochoric_specific_heat_at_298_K_J_per_g_K": 0.341, "mean_on_site_force_constant_N_per_m": {"Cs": 32, "Ru": 671, "O": 200}, "rms_displacement_along_one_axis_at_298_K_Å": {"Cs": 0.159, "Ru": 0.129, "O": 0.192}, "rms_displacement_along_one_axis_at_0_K_Å": {"Cs": 0.05, "Ru": 0.044, "O": 0.082}, "rms_displacement_by_axis_at_298_K_Å": {"Cs": {"a": 0.147, "b": 0.166, "c": 0.162}, "Ru": {"a": 0.124, "b": 0.134, "c": 0.127}, "O": {"a": 0.182, "b": 0.2, "c": 0.195}}}, "structure": {"cell": {"a": 8.529, "b": 6.462, "c": 11.503}, "sites": [["Cs", "4c", 0.0105, 0.25, 0.2033], ["Cs", "4c", 0.3351, 0.25, 0.914], ["Ru", "4c", 0.2749, 0.25, 0.5787], ["O", "4c", 0.2029, 0.25, 0.4334], ["O", "4c", 0.4815, 0.25, 0.5826], ["O", "8d", 0.1986, 0.0261, 0.6477]], "relaxed_in": "r²SCAN", "starting_structure": "a calculated one from the Materials Project"}, "ground_state": {"method": "r²SCAN", "program": "dft", "energy_above_hull_meV_per_atom": 0, "magnetic_order": "antiferromagnetic"}, "notes_on_the_results": {"notes": ["The zone's boundary is listed only where a wave doubles the cell. The softest mode there has 59% of its kinetic energy on Cs, 23% on Ru and 19% on O, and moves the atoms mostly along b. O moves furthest.", "The forces are those of its calculated antiferromagnetic order at 0 K.", "The remaining notes are on the crystal's structure and ground state.", "Without a U, the gap in r²SCAN of a compound with moments on an open d shell can be several times too narrow.", "The ground state leaves out spin–orbit coupling, which is strong on Ru, and can change or remove the moments, and with them the order and any gap."]}, "run_times": {"this_property": ["r²SCAN single point, 190 runs (spin-polarised): from 43 s (56 atoms, 24 k-points) to 2.8 min (112 atoms, 12 k-points) on 16 vCPUs (AMD EPYC), summing to 5.8 h.", "PBEsol+U single point, 3 runs (56 atoms, spin-polarised): from 14 s (12 k-points) to 38 s (36 k-points) on 16 vCPUs (AMD EPYC), summing to 74 s.", "PBEsol+U search for the lowest filling of the orbitals (56 atoms, 2 k-points, spin-polarised, light settings): 40 s on 4 vCPUs (AMD EPYC).", "PBEsol+U relaxation (56 atoms, 12 k-points, spin-polarised, 8 steps): 63 s on 16 vCPUs (AMD EPYC).", "PBEsol+U single point with band energies, 2 runs (56 atoms, 36 k-points, spin-polarised): 1.7 min (bands at 39 k-points) and 1.8 min (bands at 58 k-points) on 16 vCPUs (AMD EPYC).", "PBEsol+U DFPT permittivity and Born charges with their ground state (56 atoms, 24 k-points, further k-points of its own for the field's response, spin-polarised): 3.9 min on 16 vCPUs (AMD EPYC).", "phonopy, phonon spectrum and thermal properties from given force constants (28 atoms): 6 s on 4 vCPUs (AMD EPYC).", "phonopy, phonon density of states from given force constants (28 atoms): 3 s on 4 vCPUs (AMD EPYC).", "phonopy, phonon dispersion from given force constants (28 atoms): 2 s on 4 vCPUs (AMD EPYC).", "Together these used 96 vCPU-hours."]}}